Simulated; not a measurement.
{"reaction": "Y(SH)3 → Y(SH)2 + SH", "what": "Loss of SH from tris(sulfanyl)yttrium as a radical, in the gas", "ligands": {"SH": "sulfanyl"}, "about": "Each species is calculated as one uncharged molecule in vacuum, in its lowest form found, whatever its form in a real solid, liquid or vapour. Molecules are chosen to fill series, and some have never been made.", "series": ["Loss of SH from M(SH)3 as a radical, in the gas", "Loss of X from YX3 as a radical, in the gas", "Loss of SH from Y(SH)Z2 as a radical, in the gas"], "method": {"program": "The DFT code, in Gaussian basis sets, with all electrons and scalar relativity (X2C).", "structures": "Shapes, conformers and spins were searched with the learned potential OrbMol-v2. The lowest few of each spin were then relaxed in PBE0-D3(BJ), which also gave the harmonic vibrations. That used x2c-TZVPPall on C and H, and the energies' basis on other atoms.", "energies": "Single points on those structures, each with a search for lower electronic states, in x2c-TZVPPall (quadruple zeta from K on) with added diffuse functions, and with no counterpoise correction. Open shells are unrestricted, and so is a singlet where that lowers it. Each species has the spin that is lowest in ωB97M-V, which is the main method. ωB97M(2) is a double hybrid. Its second-order term can fail badly for a partly filled d shell, above all in the first row.", "CCSD(T)": "On restricted Hartree–Fock orbitals, in x2c-TZVPPall, plus MP2's change on going to x2c-QZVPPall with added diffuse functions. Hf to Hg instead have cc-pwCVTZ-PP and cc-pwCVQZ-PP, with core potentials. The valence is correlated, with any shells just under it, and the rest is frozen. It isn't extrapolated to a complete basis.", "thermal_terms": "An ideal gas at 1 bar, of rigid rotors with PBE0-D3(BJ)'s unscaled harmonic vibrations. The entropy of modes under about 100 cm⁻¹ is damped by Grimme's formula. Only one conformer counts, so entropies and free energies of floppy molecules are rough. All the methods share these terms, and the spin–orbit shift.", "charges_and_bond_orders": "Intrinsic charges and spin populations come from the DFT code's own form of intrinsic atomic orbitals, and bond orders are Wiberg–Mayer indices in similar orbitals.", "spin_orbit_coupling": "Its shift is that of self-consistent two-component PBE0, in a triple-zeta basis with spin–orbit core potentials on heavy atoms. A light degenerate radical has its first-order lowering instead, and a free F, Cl or Br atom has its hydride's shift plus that lowering (an atom's from the DFT code's built-in PBE atom)."}, "check_against_measurements": "This reaction counts as unchecked, as the check had too few cases like it. On 30 measured transition metals' bond enthalpies (nearly all to F, Cl or methyl, and none of them to Zr or Hf), ωB97M-V is off by a mean of 18 kJ/mol (4.8%), and passes the marks that were set beforehand.", "check_of_the_search": "Of 139 random reactions that were searched again, with 2.5 times the effort and other random starts, 0 of 263 species and 2 of 32 saddles came out over 4 kJ/mol lower. The largest fall in a barrier was 41 kJ/mol (13%). The reaction enthalpies moved by a mean of 0.1 kJ/mol (0.04%). That leaves out 1 whose repeat hadn't ended.", "products_less_reactants": {"enthalpy_at_298_K_kJ_per_mol": {"ωB97M-V": 402.5, "PBE0-D3(BJ)": 392.6, "r²SCAN-D4": 398.2, "ωB97M(2)": 391.9, "CCSD(T)": 395.5}, "agreement": "The 5 values agree on its sign. They span 11 kJ/mol, or 3% of ωB97M-V's.", "its_parts_kJ_per_mol": {"ωB97M-V electronic energy": 409.9, "spin–orbit shift": -2.2, "PBE0-D3(BJ) zero-point energy": -7.8, "heating to 298 K": 2.6}, "PBE0-D3(BJ)_entropy_at_298_K_J_per_mol_K": 152, "ωB97M-V_Gibbs_energy_at_1_bar_kJ_per_mol": {"298 K": 357, "500 K": 326, "700 K": 296}, "D3(BJ)_dispersion's_part_of_PBE0's_value_kJ_per_mol": 4.2}, "the_broken_bond_in_PBE0-D3(BJ)": {"ligand": "SH", "distances_Å": {"Y–S": 2.544}, "bond_order": 1.01, "relaxed_force_constant_N_per_m": 155, "ligand's_intrinsic_charge_e": -0.39, "ligand's_Bader_charge_e": -0.67, "electronic_energy_to_part_the_unrelaxed_fragments_kJ_per_mol": 400, "their_relaxation_afterwards_kJ_per_mol": {"the rest": -1, "the ligand": 0}}, "ceilings_on_the_rate": {"method": "A rough ceiling, as no path was searched: the equilibrium constant, times the rate at which the two products would rejoin if every collision of hard spheres 5 Å across did so, and at most kT/h. A barrier to rejoining, a change of spin or the need to line up makes the real rate lower, perhaps by powers of ten. It's the forward rate alone, in the high-pressure limit, so a small molecule at a reactor's pressure can be far slower, and a surface far faster. The rates aren't checked against measurements, and an error of 10 kJ/mol changes one 8-fold at 300 °C. The methods share their entropies, whose error can be tenfold too, and isn't in the spread.", "200 °C": {"log10_of_the_rate_per_s": {"ωB97M-V": -26.6, "PBE0-D3(BJ)": -25.5, "r²SCAN-D4": -26.1, "ωB97M(2)": -25.4, "CCSD(T)": -25.8}, "spread_across_methods_in_powers_of_ten": 1.2, "in_ωB97M-V": {"set_by": "the products' parting", "ΔH_kJ_per_mol": 401, "log10_of_the_prefactor_of_exp(−ΔH/RT)_per_s": 17.7}}, "300 °C": {"log10_of_the_rate_per_s": {"ωB97M-V": -18.9, "PBE0-D3(BJ)": -18.0, "r²SCAN-D4": -18.5, "ωB97M(2)": -17.9, "CCSD(T)": -18.2}, "spread_across_methods_in_powers_of_ten": 1.0, "in_ωB97M-V": {"set_by": "the products' parting", "ΔH_kJ_per_mol": 400, "log10_of_the_prefactor_of_exp(−ΔH/RT)_per_s": 17.6}}, "400 °C": {"log10_of_the_rate_per_s": {"ωB97M-V": -13.5, "PBE0-D3(BJ)": -12.7, "r²SCAN-D4": -13.1, "ωB97M(2)": -12.6, "CCSD(T)": -12.9}, "spread_across_methods_in_powers_of_ten": 0.8, "in_ωB97M-V": {"set_by": "the products' parting", "ΔH_kJ_per_mol": 400, "log10_of_the_prefactor_of_exp(−ΔH/RT)_per_s": 17.5}}}, "species": [{"species": "Y(SH)3", "name": "tris(sulfanyl)yttrium", "formula": "H3S3Y", "spin": "singlet", "starts_relaxed": {"by the learned potential": 36, "by DFT, until clearly higher": 4}, "in_PBE0-D3(BJ)": {"bonds_to_the_centre": [{"ligand": "SH", "count": 3, "distances_Å": {"Y–S": 2.544}, "bond_order": 1.01, "relaxed_force_constant_N_per_m": 155, "ligand's_intrinsic_charge_e": -0.39}], "angles_degrees": {"S–Y–S": [120]}, "centre's_charge_e": {"intrinsic": 1.18, "Bader": 2.02}, "dipole_moment_D": 0.01, "highest_filled_level_eV": -7.59, "orbital_gap_eV": 5.2, "zero_point_energy_kJ_per_mol": 65.8, "entropy_at_298_K_J_per_mol_K": 389, "strongest_harmonic_infrared_bands_[cm⁻¹,km/mol]": [[161, 28], [340, 178], [446, 55], [2673, 10]], "atoms_Å": "Y 0.000 0.000 0.000; S 2.303 -0.300 -1.038; H 2.332 1.000 -1.392; S -1.132 2.277 -0.055; H -2.202 1.781 0.596; S -1.172 -1.978 1.088; H -0.128 -2.779 0.797"}}, {"species": "Y(SH)2", "name": "bis(sulfanyl)yttrium", "formula": "H2S2Y", "spin": "doublet", "⟨S²⟩_in_ωB97M-V": 0.751, "starts_relaxed": {"by the learned potential": 32, "by DFT, until clearly higher": 7}, "in_PBE0-D3(BJ)": {"bonds_to_the_centre": [{"ligand": "SH", "count": 2, "distances_Å": {"Y–S": 2.522}, "bond_order": 1.04, "relaxed_force_constant_N_per_m": 154, "ligand's_intrinsic_charge_e": -0.39}], "angles_degrees": {"S–Y–S": [128]}, "centre's_charge_e": {"intrinsic": 0.79, "Bader": 1.4}, "centre's_intrinsic_spin_population": 0.99, "dipole_moment_D": 2.99, "highest_filled_level_eV": -4.87, "orbital_gap_eV": 2.4, "zero_point_energy_kJ_per_mol": 41.9, "entropy_at_298_K_J_per_mol_K": 345, "strongest_harmonic_infrared_bands_[cm⁻¹,km/mol]": [[304, 17], [322, 17], [429, 112], [466, 10], [2620, 2]], "atoms_Å": "Y 0.000 0.000 0.000; S 2.150 1.290 -0.276; H 2.165 0.911 -1.575; S -1.391 -0.249 2.088; H -2.251 -1.006 1.369"}}, {"species": "SH", "name": "sulfanyl radical", "formula": "HS", "smiles": "[SH]", "spin": "doublet", "⟨S²⟩_in_ωB97M-V": 0.753}], "run_times": ["search over shapes, conformers and spins, with the learned potential OrbMol-v2, 3 runs (2 to 7 atoms): 11 to 32 s each on 4 vCPUs (AMD EPYC).", "PBE0-D3(BJ) relaxations and vibrations, in the DFT code, 3 runs (2 to 7 atoms): 5 to 629 s each on 4 vCPUs (AMD EPYC).", "single points in four functionals, with PBE0's charges and bond orders, in the DFT code, 3 runs (2 to 7 atoms): 8 to 111 s each on 4 vCPUs (AMD EPYC).", "PBE0 single points without and with spin–orbit coupling, in the DFT code, 3 runs (2 to 7 atoms): 4 to 33 s each on 4 vCPUs (AMD EPYC).", "CCSD(T) in a triple-zeta basis, and MP2 in a quadruple-zeta one, in the DFT code, 2 runs (5 to 7 atoms): 43 to 87 s each on 8 vCPUs (AMD EPYC).", "CCSD(T) in a triple-zeta basis, and MP2 in a quadruple-zeta one, in the DFT code (2 atoms): 4 s on 4 vCPUs (AMD EPYC).", "PBE0-D3(BJ) single points of the two unrelaxed fragments, in the DFT code (5 atoms): 12 s on 4 vCPUs (AMD EPYC)."]}